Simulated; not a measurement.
{"formula": "In2GaF5", "space_group": "P4/mmm", "property": "refractive index and optical absorption", "method": {"name": "r²SCAN by independent particles, moved to HSE06's gap, without excitons, local fields, phonons or spin–orbit coupling", "program": "dft", "known_error": "In our tests on 54 crystals with direct gaps over 1.2 eV, it missed the refractive index measured below the gap by 3% on average, while Abbe numbers were about a quarter too high, and absorption near the edge was often only half the measured."}, "notes": ["The onsets share the error of HSE06's gap. In our tests on 31 oxides and halides of Zn, Cd, Ga, In, Ge, Sn or Sb, HSE06's gap was nearly always narrower than the measured one, by 0.55 eV on average.", "The remaining notes are on the crystal's structure and ground state.", "The gap of a halide in r²SCAN is typically 25 to 35% too narrow, by our tests."], "caution": "The crystal's structure or ground state is in some doubt; see the notes after the results.", "values": {"refractive_index_at_long_wavelengths": 1.78, "electronic_permittivity": 3.18, "refractive_index_at_589_nm": 1.85, "refractive_index_at_589_nm_by_polarisation": {"across c": 1.84, "along c": 1.87}, "birefringence_at_long_wavelengths": 0.028, "birefringence_at_589_nm": 0.034, "abbe_number": 16, "onset_of_direct_absorption_at_1_per_μm_eV": 4.0, "onset_above_band_gap_eV": 0.24, "onset_of_direct_absorption_at_10_per_μm_eV": 4.33, "direct_absorption_at_589_nm_per_μm": 0, "efficiency_of_an_ideal_solar_cell_0.5_μm_thick_by_direct_absorption_percent": 0.0}, "structure": {"cell": {"a": 6.175, "c": 3.893}, "sites": [["In", "2e", 0, 0.5, 0.5], ["Ga", "1a", 0, 0, 0], ["F", "1b", 0, 0, 0.5], ["F", "4j", 0.2143, 0.2143, 0]], "relaxed_in": "r²SCAN", "starting_structure": "a calculated one, made by putting other elements into a structure from the Materials Project or the Crystallography Open Database and relaxing it with the learned potential PET-OMat"}, "ground_state": {"method": "r²SCAN", "program": "dft", "energy_above_hull_meV_per_atom": 77, "magnetic_order": "none"}, "notes_on_the_results": {"notes": ["Every transition is moved up by 0.58 eV, which makes the least direct gap 3.99 eV, as in HSE06. The band gap in HSE06 is 3.76 eV, and without phonons nothing is absorbed between the two.", "The transition across r²SCAN's least direct gap, at Z, is allowed: its Kane energy 2|p|²/m is 4.03 eV, as a mean over polarisations (0.00 across c and 12 along c).", "Some polarisation reaches 1 per μm at 3.99 eV, and at 4.25 eV all of them do, a spread of 0.25 eV. By axis, it is first reached at 4.25 eV across c and 3.99 eV along c.", "Up to 11 eV, the mean ε₂, smoothed by 0.1 eV, has peaks of 4.2 at 5.8 eV and 3.3 at 7.5 eV.", "The remaining notes are on the crystal's structure and ground state.", "Another structure of this formula, one from Alexandria in space group C2/c, lies 55 meV per atom below the crystal."]}, "run_times": {"this_property": ["HSE06 single point with band energies (8 atoms, 45 k-points, bands at 6 k-points): 13 s on 16 vCPUs (AMD EPYC).", "r²SCAN single point with independent-particle optics (8 atoms, 175 k-points, 67 bands, k·p interpolation between the k-points): 24 s on 4 vCPUs (AMD EPYC).", "r²SCAN single point with independent-particle optics (8 atoms, 175 k-points, 1 k-point for the optics, 15 empty bands): 7 s on 4 vCPUs (AMD EPYC).", "Together these used 5.5 vCPU-minutes."]}}